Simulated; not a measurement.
{"formula": "SrCo2(AsO4)2", "space_group": "R-3", "property": "orbital make-up of the electronic states", "method": {"name": "r²SCAN+U (U = 2.3 eV on Co), with Löwdin's projections of the states", "program": "our DFT code", "known_error": "In our tests on eleven compounds of Cr to Ni, VASP's U, which acts on other orbitals than our DFT code's, gave the d states 1 to 9 points more of the valence edge, in one made the lowest empty state another band's, and moved the d states' centre up by up to 0.4 eV and the anion's p down by up to 0.6 in the five where those were compared, while another choice of orbitals often changes a share by 10 to 60% of itself."}, "notes": ["Our DFT code projects the states on free atoms' orbitals, made orthogonal by Löwdin's method, and our own script averages over energy, so counts and shares are approximate.", "A shell's centre is the mean energy of the middle 80% of its filled states, over all its element's atoms, and its marks are the means around their 10% and 90% points. Its count includes its share of the bonds, so a formally empty shell has one too.", "What a shell has below the lowest energy that is counted, as in the 2s bands of N, O and F, is left out, so its count can be short.", "Energies are from the valence-band top, and states are counted down to −12 eV, or −17 for As 4s. A shell may have gaps between its marks, so its centre is a mean and needn't be a level. Weight in a distant band can pull a mark far out, and the centre too.", "The U lowers the filled states of the shell that it acts on and raises the empty ones, so these figures depend on its size.", "The shares of the highest filled and the lowest empty state are means over any states that are degenerate with them. Those within 0.3 eV can differ, since a flatter band nearby can outweigh that state.", "The rest of the states lies in shells that aren't named, such as most elements' outer s, or in no orbital, as between the atoms. At the lowest empty state it is so large that the named shells are a poor description. Most metals' empty p shells aren't projected on, so their neighbours' counts and shares take in part of that weight.", "The empty d shell of Sr is projected on for the shares, and not for the counts.", "The d shell of Sr is wide enough to take in part of the neighbours' states, so its weight in the filled states can be too high.", "The remaining notes are on the crystal's structure and ground state.", "In our tests on oxides, the gap in r²SCAN with a U missed measured ones by 0.5 eV on average, and was about as often too wide as too narrow.", "r²SCAN+U can choose the wrong magnetic order, or give one to a crystal that really has none."], "caution": "The crystal's structure or ground state is in some doubt; see the notes after the results.", "structure": {"cell": {"a": 4.996, "c": 22.101}, "sites": [["Sr", "3a", 0, 0, 0], ["Co", "6c", 0, 0, 0.1723], ["As", "6c", 0, 0, 0.4201], ["O", "6c", 0, 0, 0.3452], ["O", "18f", 0.0005, 0.3514, 0.778]], "relaxed_in": "r²SCAN+U (U = 2.3 eV on Co)", "starting_structure": "a calculated one from the Open Quantum Materials Database"}, "values": {"filled_shells": {"Co 3d": {"electrons_per_atom": 7.2, "centre_eV": -2.59, "lower_mark_eV": -5.5, "upper_mark_eV": -0.4}, "As 4s": {"electrons_per_atom": 0.5, "centre_eV": -9.35, "lower_mark_eV": -9.6, "upper_mark_eV": -6.7}, "As 4p": {"electrons_per_atom": 1.2, "centre_eV": -5.54, "lower_mark_eV": -6.9, "upper_mark_eV": -2.8}, "O 2p": {"electrons_per_atom": 5.1, "centre_eV": -3.37, "lower_mark_eV": -6.9, "upper_mark_eV": -1.1}}, "shares_within_0.3_eV_of_the_valence_band_top_percent": {"Co 3d": 75, "O 2p": 24, "the rest": 1}, "shares_within_0.3_eV_of_the_conduction_band_bottom_percent": {"Co 3d": 60, "O 2p": 8, "As 4s": 6, "As 4p": 2, "the rest": 23}, "shares_of_the_highest_filled_state_percent": {"Co 3d": 77, "O 2p": 23}, "shares_of_the_lowest_empty_state_percent": {"As 4s": 16, "O 2p": 16, "As 4p": 1, "the rest": 67}, "other_spins_edge_below_the_valence_band_top_eV": 0.26, "other_spins_edge_above_the_conduction_band_bottom_eV": 0.19, "top_and_bottom_have_opposite_spins": true}, "ground_state": {"method": "r²SCAN+U", "program": "our DFT code", "energy_above_hull_meV_per_atom": 19, "magnetic_order": "ferromagnetic", "kind_of_order_is_decided_in_this_method": false}, "notes_on_the_results": {"notes": ["The remaining notes are on the crystal's structure and ground state.", "The crystal lies 19 meV per atom above another structure of this formula, one from the Materials Project in space group P-1.", "The magnetic order is undecided, since the lowest states are too close to rank with confidence.", "The gap depends on the order: in r²SCAN+U and on the same k-points, another state, with opposed spins and no net moment, has a gap that is 0.09 eV wider.", "The electrons with a U may settle in several states, and this is the lowest that a search found in this cell."]}, "run_times": {"this_property": ["Our DFT code, r²SCAN+U single point with density of states, 2 runs (13 atoms, 6×6×6 k-mesh, 13×13×13 k-mesh for the density of states, spin-polarised): 54 s each on 16 vCPUs (AMD EPYC).", "Of these, the runs added for the analysis of the shells (methods run: r²SCAN+U) used 14 vCPU-minutes.", "Of these, the runs added for the analysis of the band edges (methods run: r²SCAN+U) used 14 vCPU-minutes.", "A calculation may also rest on runs that weren't added for it."]}}